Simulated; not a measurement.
{"formula": "LaMg2Bi2", "space_group": "P-3m1", "property": "optical response and colour of a metal", "method": {"name": "r²SCAN+rVV10", "program": "dft", "known_error": "In our tests on 21 metals, its reflectance near 633 nm missed the measured one by 4 percentage points in the median, but by 19 to 28 in copper, TiN and AuAl₂, and in an earlier test by 38 in VN."}, "notes": ["The spectrum is that of independent particles, without local fields or spin–orbit coupling. The free electrons' damping isn't calculated, but taken as 0.1 eV. The transitions between bands are smeared by 0.1 eV, and their lifetimes, which would smooth peaks and dips, are left out.", "A reflectance is a flat surface's at normal incidence, and the colour is that of its mirror reflection in daylight. They and ε are means over polarisations. The film is free-standing and has that mean ε, and the sunlight is AM1.5G. The sphere is far smaller than the wavelength, and a value for a range is a mean over photon energy.", "r²SCAN+rVV10 misplaces the f levels of La, so the transitions from or to them are unreliable.", "The lowest plasmon is taken as the first energy at which ε₁ rises through zero with an ε₂ under 2, or under 5 if that zero is sharp. The strongest peak of energy loss can lie far higher. Over 8 eV ε₁ often grazes zero, so the plasmon can be many eV wide, and another zero could have counted. Its energy hasn't been tested against measurement."], "structure": {"cell": {"a": 4.779, "c": 7.701}, "sites": [["La", "1a", 0, 0, 0], ["Mg", "2d", "1/3", "2/3", 0.3634], ["Bi", "2d", "1/3", "2/3", 0.7478]], "relaxed_in": "r²SCAN+rVV10", "starting_structure": "a calculated one from the Alexandria database"}, "values": {"unscreened_plasma_energy_of_free_electrons_eV": 3.17, "least_unscreened_plasma_energy_over_polarisations_eV": 1.15, "polarisation_of_plasmon_and_onset": "across c", "lowest_plasmon_eV": 11.94, "interband_onset_eV": null, "reflectance_percent": {"450 nm": 41, "550 nm": 43, "633 nm": 40, "650 nm": 38}, "permittivity_at_633_nm": {"ε1": 15, "ε2": 9.9}, "interband_ε2": {"0.5 eV": 5.2, "0.75 eV": 11, "1 eV": 6.9, "1.25 eV": 3.8, "1.5 eV": 4.6, "2 eV": 11, "3 eV": 13, "5 eV": 11}, "colour_CIELAB": {"L*": 71, "a*": -1, "b*": 2, "C*": 2}, "sunlight_absorbed_by_an_opaque_piece_percent": 60, "daylight_through_a_10_nm_film_percent": 30, "width_of_hyperbolic_range_eV": 0.48, "absorption_of_a_small_sphere_in_water_um2_per_um3": {"400 to 700 nm": 10, "700 to 1350 nm": 7.2}, "mean_interband_ε2_from_800_to_2500_nm": 7.0}, "ground_state": {"method": "r²SCAN+rVV10", "program": "dft", "energy_above_hull_meV_per_atom": 43, "magnetic_order": "none"}, "notes_on_the_results": {"notes": ["The free electrons' plasma energy is 3.17 eV (3.8 across c and 1.1 along c). The plasmon is given for light polarised across c, where the crystal conducts best. That polarisation's ε₁ first rises through zero at 1.10 eV, but with an ε₂ of 4.6 that is too damped to count as a plasmon. With such a loss a zero counts only if its width is under a fifth of its energy, and this one's width is 0.30 eV, which depends on the assumed damping. The lowest zero that is sharp, or has little loss, is the plasmon at 11.94 eV.", "Up to 8 eV, the mean ε₂ of the transitions between bands has local peaks of 15 at 0.8 eV, 15 at 2.2 eV and 16 at 3.8 eV. For light polarised across c, the ε₂ of the transitions between bands is already over 1 at 0.3 eV, the lowest energy that is looked at, so no onset is given. A clear window, in which it stays under 1 just above the plasmon, is looked for only where the plasmon lies under 5 eV.", "At 633 nm, depending on the polarisation, it reflects 38% across c and 44% along c, a contrast of 6 points.", "Between 0.5 and 5 eV, a small sphere of it in water absorbs with its most prominent peak at 1.04 eV, where its cross-section for each volume is 16 μm² per μm³ and ε is −1.8 + 5.2i for the polarisation that absorbs most. By 5 eV that cross-section has risen further, to 48. The sphere's plasmon needs ε₁ near −3.5 and a small ε₂.", "From 0.3 eV, the lowest energy that is looked at, to 0.78 eV the crystal is hyperbolic: ε₁ is negative for one polarisation and positive for another, and in both larger in size than ε₂. The loss matters least at 0.38 eV, where ε is −76 + 29i across c and 16 + 4.2i along c. Its upper end is set by the positive ε₁, and just beyond it ε is 25 + 28i along c."]}, "run_times": {"this_property": ["r²SCAN+rVV10 single point with independent-particle optics (5 atoms, 450 k-points, 85 bands, k·p interpolation between the k-points): 57 s on 4 vCPUs (AMD EPYC)."]}}